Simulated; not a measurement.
{"formula": "Y2PtAgGa4", "space_group": "Amm2", "property": "relaxed structure and formation energy", "method": {"name": "r²SCAN", "program": "dft", "known_error": "On alloys and other crystals with few anions or none in our tests, it missed measured formation enthalpies by 0.05 eV per atom and volumes by 1.5% on average. Its competing phases and elements may have used any of our builds. Put on one zero, their energies agreed within 0.13 meV per atom in nine of ten, but about one magnetic run in fifty ended in another state."}, "notes": ["A learned potential took the relaxation's first steps, and DFT finished it. No distortion of lower symmetry was looked for, except any that an order of spins or orbitals brings, so the crystal may be unstable against one.", "The values with spin–orbit coupling rest on a further run, with no atom moved. All the others leave it out.", "The hull is built from a list of measured and predicted phases of these elements, in the same method. Most of those were relaxed by a learned potential and then loosely by DFT, which in a few left the potential's cell as it was.", "In our tests the cohesive energies of 22 transition metals missed by 0.4 eV per atom on average, and a compound carries its elements' errors in proportion.", "The states at the Fermi level are averaged over about 0.1 eV.", "A label such as Y1 counts that element's sites, in the structure's order.", "The formation energy is relative to hcp Y (ferromagnetic in r²SCAN, unlike the real metal; the moments lower that metal by about 40 meV per Y atom), fcc Pt, fcc Ag and α-Ga.", "Our list of phases has no other structure of this formula, so none was compared."], "values": {"formation_energy_eV_per_atom": -0.759, "energy_above_hull_meV_per_atom": 39, "cohesive_energy_eV_per_atom": 4.28, "band_gap_eV": 0.0, "states_at_fermi_level_per_eV_per_atom": 0.26, "unenhanced_sommerfeld_coefficient_mJ_per_K2_per_mol_of_atoms": 0.62, "density_g_per_cm3": 8.45, "volume_Å3_per_atom": 18.65, "magnetic_order": "none", "formation_energy_with_spin_orbit_eV_per_atom": -0.755, "band_gap_with_spin_orbit_eV": 0.0, "states_at_fermi_level_with_spin_orbit_per_eV_per_atom": 0.26, "dimensions_of_bonding": 3, "is_polar": true, "nearest_neighbours_Å": {"Ga–Ga": 2.55, "Pt–Ga": 2.66, "Ag–Ga": 2.69, "Y–Pt": 2.96, "Y–Ag": 2.98}, "neighbours": {"Y1": "3 Pt (1 at 2.96 and 2 at 3.09 Å), 10 Ga (4 at 2.99, 2 at 3.20 and 4 at 3.36 Å) and 2 Ag at 3.48 Å", "Y2": "3 Ag (1 at 2.98 and 2 at 3.08 Å), 10 Ga (4 at 3.02, 2 at 3.20 and 4 at 3.38 Å) and 2 Pt at 3.48 Å", "Pt": "6 Ga (2 at 2.66 and 4 at 2.68 Å) and 5 Y (1 at 2.96, 2 at 3.09 and 2 at 3.48 Å)", "Ag": "6 Ga (2 at 2.69 and 4 at 2.70 Å) and 5 Y (1 at 2.98, 2 at 3.08 and 2 at 3.48 Å)", "Ga1": "2 Ga at 2.55 and 2.62 Å, 2 Pt at 2.68 Å, 1 Ag at 2.69 Å and 5 Y (2 at 3.02, 1 at 3.20 and 2 at 3.36 Å)", "Ga2": "2 Ga at 2.62 and 2.63 Å, 1 Pt at 2.66 Å, 2 Ag at 2.70 Å and 5 Y (2 at 2.99, 1 at 3.20 and 2 at 3.38 Å)"}, "shortest_distances_of_other_pairs_Å": {"Y–Y": 3.76}, "lowest_mixture_of_other_formulas": [{"formula": "YPtGa2", "space_group": "Cmcm", "share_of_atoms": 0.5, "formation_energy_eV_per_atom": -1.015, "structure_is_by_analogy": true}, {"formula": "YGa2", "space_group": "P6/mmm", "share_of_atoms": 0.375, "formation_energy_eV_per_atom": -0.773, "structure_is_from": "the Materials Project"}, {"formula": "Ag", "share_of_atoms": 0.125}], "energy_above_that_mixture_meV_per_atom": 39}, "structure": {"cell": {"a": 6.576, "b": 4.443, "c": 10.212}, "sites": [["Y", "2a", 0, 0, 0], ["Y", "2b", 0.5, 0, 0.1786], ["Pt", "2a", 0, 0, 0.2896], ["Ag", "2b", 0.5, 0, 0.8871], ["Ga", "4c", 0.1942, 0, 0.7124], ["Ga", "4c", 0.2999, 0, 0.4645]], "relaxed_in": "r²SCAN", "before_relaxation": {"source": "a calculated one from the Open Quantum Materials Database", "space_group": "Amm2", "cell": {"a": 6.652, "b": 4.459, "c": 10.295}, "sites": [["Y", "2a", 0, 0, 0], ["Y", "2b", 0.5, 0, 0.1729], ["Pt", "2a", 0, 0, 0.2879], ["Ag", "2b", 0.5, 0, 0.8829], ["Ga", "4c", 0.1948, 0, 0.7111], ["Ga", "4c", 0.2984, 0, 0.4604]]}}, "notes_on_the_results": {"notes": ["No lower state came from starting with parallel spins."]}, "run_times": {"relaxation_and_ground_state": ["The learned potential PET-MAD, first guess at the structure, which DFT may not use (8 atoms): 13 s on 4 vCPUs (AMD EPYC).", "r²SCAN single point, 5 runs (8 atoms): from 11 s (240 k-points, light settings) to 30 s (600 k-points) on 4 vCPUs (AMD EPYC), summing to 1.8 min.", "r²SCAN relaxation, 2 runs (8 atoms): 15 s (240 k-points, 6 steps) and 15 s (600 k-points, 3 steps) on 16 vCPUs (AMD EPYC).", "r²SCAN single point with band energies (8 atoms, 288 k-points, bands at 262 k-points): 15 s on 16 vCPUs (AMD EPYC).", "r²SCAN single point with density of states (8 atoms, 144 k-points, 1,152-point k-mesh for the density of states): 12 s on 16 vCPUs (AMD EPYC).", "r²SCAN+SOC single point with density of states (8 atoms, 144 k-points, 1,152-point k-mesh for the density of states): 31 s on 16 vCPUs (AMD EPYC).", "Together these used 31 vCPU-minutes."]}}